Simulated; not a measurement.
{"formula": "PdS2", "space_group": "Pbca", "property": "the gap and the moments in a hybrid functional", "method": {"name": "a hybrid functional, starting from the crystal as relaxed in r²SCAN", "program": "dft", "settings": {"hybrid": "r2SCANh"}, "run_in": "r²SCANh", "as_run": ["The DFT code calculated the crystal as relaxed in r²SCAN, with no atom moved, in r²SCANh, which has 10% exact exchange at every range, with the rest of exchange and correlation from r²SCAN."], "in_general": "Bands and any moments are made self-consistent in the hybrid from the ground state's magnetic order, with atoms held and without spin–orbit coupling. The less a crystal screens, the more exact exchange it needs. In our tests against 125 nonmagnetic solids' measured gaps, HSE06 was mostly nearer where PBE0 gave under 5 eV, which averaged 0.5 too wide. PBE0 was nearer above. Beyond 6.5 eV both fell short. The DFT code gives the levels and the moments, and our own scripts find the band edges among them."}, "notes": ["The DFT code calculated the crystal as relaxed in r²SCAN, with no atom moved, in r²SCANh, which has 10% exact exchange at every range, with the rest of exchange and correlation from r²SCAN."], "structure": {"cell": {"a": 5.48, "b": 5.568, "c": 7.89}, "sites": [["Pd", "4a", 0, 0, 0], ["S", "8c", 0.1048, 0.1106, 0.4213]], "relaxed_in": "r²SCAN", "starting_structure": "a measured one from the Crystallography Open Database"}, "values": {"band_gap_by_r²SCANh_in_eV": 0.99}, "notes_on_the_results": {"notes": ["Band gap (r²SCANh): 0.99 eV, indirect, from Γ to a point near k = (0.4, 0.46, 0). The least direct gap is 1.82 eV, at a point near k = (0.27, 0.01, 0). r²SCAN's own gap is 0.37 eV, and its least direct gap is 1.20 eV. Here k is in the reciprocal axes of the conventional cell."]}, "run_times": {"this_calculation": ["r²SCANh single point, 2 runs (12 atoms, 64 k-points): 24 to 36 s each on 16 vCPUs (AMD EPYC).", "r²SCANh single point with band energies (12 atoms, 64 k-points, bands at 5 k-points): 56 s on 16 vCPUs (AMD EPYC).", "Together these used 31 vCPU-minutes."]}}